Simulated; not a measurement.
{"material": "amorphous Si₈₃Ge₁₇ oxide", "family": "silicate glasses and oxynitrides", "design": {"base": "Si", "second": "Ge", "second_percent": 17, "third": null, "third_percent": 0, "fourth": null, "fourth_percent": 0, "nitrogen": 0}, "nominal_atomic_percent": {"Ge": 5.67, "O": 66.67, "Si": 27.67}, "method": "One cell of this glass, which learned potentials quenched from the melt and DFT then relaxed. One cell's values scatter about the glass's. Springs kept the hot anions from pairing. So fast a quench leaves more disorder than a real glass has, and the composition may really crystallise or unmix. VASP then calculated the cells in r²SCAN+rVV10 at one k-point, without spin. A cell counts as relaxed if no force is over 0.15 eV/Å. A learned potential proposes how the ions follow a strain or a field, and directions in which it slides are pinned. That can leave one cell's modulus a fifth too high. The moduli are Voigt's averages, an upper bound. Neighbours are counted within 1.32 times the cation's usual distance to its three nearest anions, and their means are over the cations. The mean bond length averages each kind of bond's median. The formation energy is from the elements' crystals and molecules, whose runs had their own cutoff and k-meshes, with no correction. The electrons' responses are plain r²SCAN's. The spectrum is of independent electrons on a finer mesh, with the empty bands raised by HSE06's shift. Tauc's line is fitted where α is 30,000 to 100,000 per cm, and no gap is given where it ends well below the cells' lowest transitions. The index is at 633 nm, from ε∞ in a finite field, with that spectrum's dispersion.", "check_against_measurements": {"summary": "Against measurements on dense films and bulk glasses of oxides and oxynitrides, this method's mean error, and its root-mean-square error in a change, were: density 1% low and 5% (45 cases); Young's modulus 18% low and 21% (29 cases); index 1% high and 3% (34 cases); dielectric constant κ 3% low and 37% (76 cases); Tauc gap 13% low and 23% (31 cases, and 1 with no value). Over amorphous materials of all sorts, they were 1% high and 2% for 50 bond lengths, and 1% high and 13% for 53 coordination numbers. No formation energy or thermal conductivity was compared.", "properties": {"density": {"bar": "met", "least_change_taken_as_resolved": "12%"}, "Young's modulus": {"bar": "missed, with an error in a change of 21% (23% among films), against a bar of 11% and 64% for predicting no change", "least_change_taken_as_resolved": "26%"}, "refractive index": {"bar": "missed, with an error in a change of 4.1% among films, against a bar of 3.5% and 19% for predicting no change", "least_change_taken_as_resolved": "7%"}, "dielectric constant κ": {"bar": "missed, with an error in a change of 37% (45% among films), against a bar of 15% and 90% for predicting no change", "least_change_taken_as_resolved": "57%"}, "Tauc gap": {"bar": "missed, with an error in a change of 23%, against a bar of 9% and 39% for predicting no change", "least_change_taken_as_resolved": "26%"}, "mean bond length": {"bar": "missed, with an error in a change of 2.7% among films, against a bar of 2% and 22% for predicting no change", "least_change_taken_as_resolved": "4%"}, "mean coordination number": {"bar": "missed, with an error in a change of 13% (15% among films), against a bar of 10% and 69% for predicting no change", "least_change_taken_as_resolved": "17%"}}}, "atoms_in_the_cell": {"Ge": 6, "O": 68, "Si": 28}, "density_g_per_cm3": 2.641, "youngs_modulus_gpa": 66.718, "mean_coordination": 4.0, "mean_bond_length_angstrom": 1.641, "formation_energy_ev_per_atom": -2.754, "static_dielectric_constant": 4.329, "refractive_index": 1.519, "tauc_gap_ev": 6.218, "bulk_modulus_gpa": 44.481, "shear_modulus_gpa": 26.687, "electronic_dielectric_constant": 2.282, "hse06_gap_between_levels_at_gamma_ev": 6.472, "failures": [], "structure_from_the_learned_potential": {"cubic_cell_side_angstrom": 11.347, "positions_angstrom": {"Ge": [[0.663, 10.074, 1.257], [1.371, 2.808, 2.49], [3.967, 10.494, 1.603], [2.117, 4.159, 6.525], [5.392, 8.509, 3.535], [6.081, 4.889, 3.759]], "O": [[6.125, 6.608, 10.274], [9.38, 1.462, 11.342], [6.517, 8.68, 0.554], [0.629, 9.854, 7.746], [1.039, 1.656, 3.735], [6.529, 1.338, 10.624], [11.237, 6.863, 4.193], [8.039, 1.966, 5.165], [4.245, 8.89, 2.271], [2.343, 3.717, 10.36], [10.925, 5.777, 9.035], [2.293, 10.641, 1.223], [11.199, 2.779, 1.595], [5.938, 9.003, 9.385], [9.727, 10.898, 9.205], [6.141, 10.067, 3.913], [9.057, 6.675, 2.424], [8.909, 9.403, 11.128], [4.921, 4.258, 9.802], [2.592, 8.716, 9.107], [1.888, 2.521, 6.018], [9.643, 10.647, 6.636], [0.184, 9.866, 10.947], [11.178, 9.037, 5.414], [1.148, 7.182, 7.583], [7.479, 2.533, 1.374], [2.881, 5.271, 5.426], [10.444, 8.269, 9.351], [6.78, 5.382, 5.352], [1.222, 7.206, 10.73], [6.671, 7.359, 3.286], [4.02, 7.939, 11.044], [0.16, 5.938, 1.86], [11.029, 0.142, 1.603], [8.946, 1.567, 7.64], [6.191, 3.149, 6.582], [3.132, 6.092, 9.431], [7.27, 4.404, 10.866], [6.856, 4.965, 2.182], [0.656, 0.192, 5.783], [7.385, 10.727, 7.964], [2.675, 8.849, 6.502], [9.997, 6.663, 11.299], [4.589, 7.991, 4.987], [3.187, 4.012, 7.866], [5.205, 9.617, 6.975], [8.366, 9.164, 2.349], [4.849, 10.805, 0.14], [5.038, 0.063, 8.911], [0.504, 4.729, 6.848], [2.28, 6.792, 3.201], [7.543, 11.204, 1.092], [9.25, 4.474, 1.177], [8.856, 7.987, 4.671], [4.493, 5.508, 3.38], [5.592, 0.955, 5.198], [8.673, 4.008, 6.671], [10.153, 6.778, 6.585], [0.511, 8.618, 2.228], [5.936, 3.155, 3.946], [3.776, 10.511, 4.938], [4.462, 0.398, 2.742], [0.826, 1.56, 10.894], [10.586, 2.395, 5.651], [2.589, 2.366, 1.329], [6.838, 5.149, 8.199], [2.024, 4.218, 3.235], [3.661, 1.538, 10.486]], "Si": [[8.246, 7.806, 3.194], [10.149, 9.656, 10.137], [5.625, 8.082, 10.667], [1.723, 8.669, 7.756], [5.898, 10.19, 8.299], [11.309, 6.094, 7.493], [7.672, 4.111, 1.075], [7.804, 9.622, 0.911], [6.31, 5.097, 9.758], [4.075, 9.239, 5.899], [0.739, 7.111, 2.841], [7.761, 1.291, 0.385], [10.906, 1.478, 0.633], [11.045, 6.967, 10.129], [2.935, 5.427, 3.812], [9.108, 2.48, 6.291], [3.379, 4.501, 9.382], [6.445, 2.299, 5.214], [11.196, 10.306, 6.394], [0.678, 1.722, 5.304], [2.734, 7.477, 10.141], [5.013, 11.227, 4.177], [5.028, 0.666, 10.41], [2.324, 2.252, 11.075], [9.966, 5.893, 1.361], [10.332, 7.673, 5.244], [7.105, 4.502, 6.73], [8.877, 11.314, 7.891]]}}, "structure_relaxed_by_dft": {"cubic_cell_side_angstrom": 11.325, "positions_angstrom": {"Ge": [[0.64, 10.057, 1.267], [1.383, 2.809, 2.484], [3.953, 10.476, 1.59], [2.127, 4.146, 6.507], [5.366, 8.475, 3.514], [6.077, 4.909, 3.744]], "O": [[6.125, 6.595, 10.272], [9.35, 1.468, 0.001], [6.498, 8.665, 0.573], [0.613, 9.835, 7.736], [1.063, 1.637, 3.713], [6.51, 1.33, 10.596], [11.207, 6.818, 4.198], [8.035, 1.987, 5.129], [4.224, 8.863, 2.248], [2.331, 3.721, 10.342], [10.904, 5.753, 9.032], [2.273, 10.622, 1.225], [11.179, 2.786, 1.599], [5.925, 8.987, 9.374], [9.704, 10.887, 9.182], [6.131, 10.03, 3.891], [9.045, 6.646, 2.442], [8.883, 9.392, 11.103], [4.918, 4.255, 9.788], [2.58, 8.705, 9.102], [1.904, 2.508, 5.995], [9.621, 10.624, 6.611], [0.18, 9.854, 10.925], [11.159, 8.998, 5.403], [1.145, 7.165, 7.574], [7.444, 2.524, 1.384], [2.898, 5.271, 5.424], [10.414, 8.249, 9.332], [6.782, 5.39, 5.341], [1.211, 7.193, 10.724], [6.656, 7.325, 3.282], [4.009, 7.919, 11.035], [0.166, 5.914, 1.859], [10.983, 0.147, 1.611], [8.928, 1.572, 7.608], [6.202, 3.151, 6.572], [3.119, 6.084, 9.406], [7.274, 4.381, 10.833], [6.845, 4.966, 2.163], [0.67, 0.174, 5.757], [7.37, 10.705, 7.949], [2.661, 8.843, 6.492], [9.961, 6.659, 11.292], [4.559, 7.962, 4.969], [3.193, 3.991, 7.851], [5.201, 9.582, 6.95], [8.362, 9.137, 2.352], [4.826, 10.773, 0.117], [5.019, 0.064, 8.872], [0.513, 4.715, 6.829], [2.274, 6.801, 3.206], [7.516, 11.183, 1.105], [9.238, 4.447, 1.181], [8.83, 7.962, 4.677], [4.488, 5.528, 3.361], [5.601, 0.954, 5.177], [8.683, 4.017, 6.653], [10.119, 6.755, 6.593], [0.471, 8.6, 2.24], [5.902, 3.174, 3.941], [3.774, 10.49, 4.916], [4.466, 0.403, 2.723], [0.818, 1.553, 10.879], [10.584, 2.385, 5.625], [2.601, 2.369, 1.322], [6.844, 5.152, 8.186], [2.02, 4.223, 3.243], [3.646, 1.538, 10.453]], "Si": [[8.23, 7.781, 3.198], [10.123, 9.642, 10.113], [5.612, 8.067, 10.659], [1.714, 8.656, 7.748], [5.884, 10.163, 8.276], [11.286, 6.07, 7.489], [7.657, 4.097, 1.069], [7.788, 9.605, 0.922], [6.31, 5.089, 9.741], [4.061, 9.217, 5.881], [0.728, 7.093, 2.845], [7.734, 1.288, 0.39], [10.874, 1.485, 0.64], [11.013, 6.951, 10.121], [2.935, 5.437, 3.808], [9.106, 2.487, 6.261], [3.376, 4.495, 9.366], [6.437, 2.309, 5.192], [11.174, 10.277, 6.371], [0.696, 1.704, 5.28], [2.723, 7.463, 10.132], [5.017, 11.205, 4.158], [5.009, 0.665, 10.372], [2.315, 2.25, 11.048], [9.947, 5.869, 1.368], [10.305, 7.637, 5.245], [7.113, 4.509, 6.718], [8.858, 11.297, 7.865]]}}, "run_times": ["melt and quench on the learned potential PET-MAD-S 1.6 (with VASP's single points, to correct its pressure), 6 runs (99 to 102 atoms): 3,957 to 9,775 s each on 4 vCPUs (AMD EPYC, Intel Xeon).", "r²SCAN+rVV10 relaxation in VASP, 6 runs (99 to 102 atoms): 420 to 980 s each on 16 vCPUs (AMD EPYC, Intel Xeon).", "r²SCAN response to a field in VASP, 4 runs (99 to 102 atoms): 1,135 to 2,369 s each on 16 vCPUs (AMD EPYC, Intel Xeon).", "r²SCAN+rVV10 force constants in VASP, 4 runs (99 to 102 atoms): 794 to 1,483 s each on 16 vCPUs (AMD EPYC, Intel Xeon).", "r²SCAN+rVV10 elastic constants in VASP, 6 runs (99 to 102 atoms): 1,588 to 2,518 s each on 16 vCPUs (AMD EPYC).", "HSE06 levels in VASP, 4 runs (99 to 102 atoms): 209 to 382 s each on 16 vCPUs (AMD EPYC).", "r²SCAN optical spectrum in VASP, 4 runs (99 to 102 atoms): 444 to 1,256 s each on 16 vCPUs (AMD EPYC, Intel Xeon).", "r²SCAN response to a field in VASP (again, by damped steps, as the Born charges had missed their sum rule), 2 runs (99 to 102 atoms): 1,109 to 1,747 s each on 16 vCPUs (AMD EPYC, Intel Xeon)."]}